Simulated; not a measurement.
{"material": "amorphous SiO₂/largely crystalline HfO₂ with an oxide layer of 50% Be and 50% P, at 3.6×10¹⁴ cations/cm²", "family": "thinner and thicker dipole layers between amorphous silica and largely crystalline hafnia", "design": {"dopant": "P", "codopant": "Be", "share": 50, "cations": 4}, "added_cations_1e14_per_cm2": {"Be": 1.81, "P": 1.81}, "method": "Learned potentials made this structure. NEP89 quenched the two films, and PET-MAD relaxed them, and then, with every mass set to 25 u, melted the middle of the stack at 5000 K, held it at 3200 K for 4.5 ps, cooled it to 1400 K in 9 ps and then to 100 K, and relaxed it. r²SCAN at 500 eV (PAW, Γ point, dipole correction) then relaxed it for up to 12 steps, towards 0.12 eV/Å. Atoms tagged 0 stayed where the potentials put them, and those tagged 2 moved as one body. The undoped stacks' and crystalline oxides' values were calculated beforehand in the DFT code, with the same PAW files. A threshold shift is the vacuum step of a blank, which is the same stack with a layer of HfO₂, less this stack's. In trials with P alone, at eight cations a cell, no chain of bonds joined the silica to the hafnia in 3 of 16 cells. The shift of such a cell is that of two separate faces with the oxide between them, and not of a bonded gate stack. The blank's layer has as many cations as this one. What HSE06 adds to the blank is taken from a blank with eight. No cell was tested for whether bonds still join the silica to the hafnia.", "check_against_measurements": "At this dose the method failed its check. With La, Al and Y, mean shifts from the blank were 0.165 V off, where predicting no shift gives 0.166, though the three came out in the measured order. From the stack with no layer, which wasn't the check's zero, they were 0.05 V off. The measured values were interpolated or scaled from other doses, and the other elements and quantities are unchecked at this one. No measured shift was compared for Be. No measured shift was compared for P.", "limits": "There is no silicon channel, gate metal or fixed charge, and the layer was put at the interface by hand. The potentials have no explicit long-range electrostatics. PET-MAD's energies favour large dipoles more than r²SCAN's do, so it probably exaggerates differences between layers. The slab's free faces can set its gap. The melt's height is fixed by an assumed volume for each oxide, which the added thickness mostly repeats.", "note": "This is one small glass. Its step scatters from glass to glass by 0.6 to 1.2 V, depending on the layer, so only the mean of many is a prediction. A state's shares are as the DFT code divides it among the atoms, and another division would give other shares.", "zero_of_the_shifts": "The blank only adds HfO₂ to HfO₂, which should shift nothing, yet its vacuum step lies 0.21 ± 0.05 V from that of the stack with no layer, for an unknown cause. So the zero of these shifts is unsure by about that much, and those from the blank were mostly more negative than the measured ones. This layer's mean shift is negative from the blank and positive from the stack with no layer, so the calculation doesn't show which way it moves a threshold.", "threshold_shift_of_all_cells_V": {"mean": -0.17, "standard_error": 0.089, "cells": 127, "mean_from_the_stack_with_no_layer": 0.041}, "r2SCAN": {"vacuum_step_hafnia_less_silica_eV": -0.396, "slab_gap_eV": 4.062, "highest_filled_state_shares": {"O": 0.95, "Si": 0.0, "Hf": 0.05, "P": 0.0, "Be": 0.0}, "lowest_empty_state_shares": {"O": 0.36, "Si": 0.03, "Hf": 0.6, "P": 0.0, "Be": 0.01}, "threshold_shift_V": -1.595, "largest_force_left_eV_per_angstrom": 0.096, "dopants": {"Be": {"effective_coordination_number": 2.97, "oxygen_bond_angstrom": 1.545, "share_of_its_oxygens_on_Si": 0.17, "share_of_its_oxygens_on_Hf": 0.83}, "P": {"effective_coordination_number": 3.98, "oxygen_bond_angstrom": 1.533, "share_of_its_oxygens_on_Si": 0.38, "share_of_its_oxygens_on_Hf": 0.5}}, "Si_O_Si_bridges": 43, "oxygens_on_one_Si": 10, "O_O_bonds": 0}, "structure_from_the_learned_potentials": {"cell_angstrom": [10.5, 10.5, 28.0], "elements": "O O O Si O Si O Si O O O Si Si O Si O Si O O Si O O O Si Si O O O Si Si O Si O Si O Si O Si O Si O O Si O Si O O O O Si O O O O O O O O O O Si O Si O Si O O O O O Si O Hf Hf O Hf O O O O O O Hf O Hf Hf O Hf O Hf O O O O O Hf Hf Hf O O Hf O Hf O O O O Hf Hf O O O Hf O O O Hf O O Hf O O O Hf O O O O O O Hf O Hf O O O Hf O O Hf O O Hf O O O O P Be O O Be O P O", "tags": "11101001101000111110100100000011100101010110010010110101001111001000111022211212212212111122111211121212112121212212112221222121211121221212122111111111111", "positions_angstrom": [[2.861, 5.651, 10.101], [3.461, 0.669, 12.483], [4.552, 0.514, 9.999], [3.048, 6.274, 8.627], [7.249, 7.092, 15.152], [3.704, 4.766, 6.162], [3.866, 1.414, 7.672], [3.655, 10.293, 11.125], [2.327, 1.494, 14.652], [5.513, 8.206, 5.547], [7.542, 5.47, 13.393], [8.765, 9.824, 6.48], [5.03, 0.634, 8.489], [2.208, 0.648, 5.723], [3.696, 0.887, 14.098], [4.876, 1.881, 14.552], [5.658, 7.155, 9.191], [7.527, 9.933, 11.334], [8.497, 1.62, 9.971], [8.962, 6.721, 6.671], [5.012, 6.192, 13.848], [8.94, 5.704, 7.951], [10.147, 10.12, 5.635], [3.645, 5.354, 13.558], [7.987, 1.631, 8.466], [7.657, 6.452, 5.7], [0.04, 3.918, 9.108], [5.44, 9.821, 7.598], [5.764, 9.775, 5.99], [8.961, 4.293, 8.747], [6.693, 7.888, 12.64], [6.314, 8.866, 11.419], [0.951, 1.458, 8.963], [3.611, 1.467, 6.072], [2.461, 5.691, 5.559], [6.543, 6.697, 13.703], [8.666, 0.412, 7.67], [7.895, 2.874, 12.694], [1.766, 6.825, 7.806], [0.948, 10.38, 9.342], [6.324, 6.992, 7.744], [7.844, 4.395, 9.894], [3.531, 4.262, 10.639], [6.371, 1.542, 8.539], [6.106, 6.777, 6.139], [8.474, 1.374, 12.399], [8.414, 3.063, 7.817], [5.112, 5.533, 5.736], [2.227, 9.961, 10.334], [1.471, 6.856, 6.197], [6.404, 8.368, 9.895], [10.097, 10.177, 10.365], [4.819, 0.511, 5.395], [3.852, 4.482, 12.205], [8.879, 8.308, 7.076], [4.945, 3.718, 10.006], [3.632, 4.993, 7.782], [3.628, 3.132, 5.749], [2.379, 6.355, 13.483], [0.32, 2.285, 11.3], [8.748, 0.442, 11.043], [5.895, 5.954, 10.299], [1.202, 9.896, 6.142], [1.726, 8.403, 5.662], [6.35, 4.377, 10.524], [1.096, 9.805, 7.746], [4.09, 7.516, 8.825], [7.354, 10.024, 5.663], [6.646, 3.456, 11.859], [2.446, 3.154, 10.216], [0.94, 2.784, 9.843], [10.402, 6.494, 5.929], [4.085, 9.482, 22.171], [9.342, 9.478, 22.183], [5.232, 0.73, 22.605], [1.032, 9.461, 18.366], [3.956, 1.661, 17.283], [0.306, 2.478, 20.786], [4.557, 9.127, 17.138], [5.557, 5.981, 20.786], [5.228, 4.232, 22.6], [6.776, 7.923, 18.607], [4.081, 5.979, 22.17], [8.088, 2.478, 20.6], [6.691, 5.772, 17.975], [1.423, 0.73, 21.068], [7.681, 2.998, 14.312], [8.791, 8.001, 16.192], [3.279, 4.32, 14.816], [10.463, 4.496, 17.449], [0.309, 9.479, 20.788], [8.083, 5.981, 20.599], [1.568, 0.799, 18.963], [1.587, 4.32, 18.966], [3.851, 4.152, 17.741], [1.418, 7.728, 21.064], [5.042, 2.936, 16.282], [2.597, 2.504, 18.382], [10.351, 7.948, 15.004], [2.792, 0.734, 22.543], [1.516, 3.212, 14.871], [10.485, 7.724, 22.598], [2.914, 5.878, 18.426], [5.228, 7.73, 22.601], [6.702, 4.111, 18.937], [9.761, 8.632, 17.923], [8.046, 0.73, 22.561], [8.209, 4.938, 15.204], [4.082, 2.479, 22.173], [3.012, 7.718, 15.732], [2.831, 5.976, 20.581], [1.217, 2.966, 16.846], [1.419, 4.228, 21.066], [2.837, 9.49, 20.583], [8.915, 3.294, 16.49], [5.563, 9.482, 20.791], [8.116, 2.462, 18.466], [6.412, 4.74, 16.247], [2.788, 4.231, 22.539], [9.34, 2.475, 22.183], [0.303, 5.976, 20.783], [9.435, 3.912, 18.927], [8.043, 7.73, 22.556], [6.673, 4.23, 21.082], [10.485, 4.226, 22.6], [1.461, 5.953, 17.003], [2.835, 2.477, 20.582], [9.318, 0.844, 18.305], [2.789, 7.732, 22.533], [6.807, 0.811, 19.023], [8.012, 9.863, 18.439], [6.797, 2.084, 16.723], [9.337, 5.976, 22.182], [2.13, 9.764, 16.724], [8.042, 4.229, 22.556], [8.092, 9.487, 20.6], [1.314, 6.668, 15.103], [10.489, 0.727, 22.603], [1.821, 7.743, 18.932], [6.677, 0.731, 21.085], [4.785, 6.626, 18.005], [5.562, 2.48, 20.792], [6.672, 7.731, 21.083], [10.436, 4.992, 15.186], [1.234, 4.027, 12.856], [8.655, 6.022, 17.047], [4.712, 9.154, 11.655], [0.072, 3.104, 12.594], [7.9, 2.379, 15.724], [3.853, 9.901, 14.851], [10.446, 2.262, 13.859], [5.308, 8.092, 17.983], [7.771, 9.6, 16.478], [3.413, 9.131, 16.132], [9.228, 3.84, 12.35]]}, "structure_after_r2SCAN": {"cell_angstrom": [10.5, 10.5, 28.0], "elements": "O O O Si O Si O Si O O O Si Si O Si O Si O O Si O O O Si Si O O O Si Si O Si O Si O Si O Si O Si O O Si O Si O O O O Si O O O O O O O O O O Si O Si O Si O O O O O Si O Hf Hf O Hf O O O O O O Hf O Hf Hf O Hf O Hf O O O O O Hf Hf Hf O O Hf O Hf O O O O Hf Hf O O O Hf O O O Hf O O Hf O O O Hf O O O O O O Hf O Hf O O O Hf O O Hf O O Hf O O O O P Be O O Be O P O", "tags": "11101001101000111110100100000011100101010110010010110101001111001000111022211212212212111122111211121212112121212212112221222121211121221212122111111111111", "positions_angstrom": [[2.836, 5.671, 10.098], [3.497, 0.807, 12.44], [4.551, 0.546, 9.991], [3.048, 6.274, 8.627], [7.372, 7.264, 15.004], [3.704, 4.766, 6.162], [3.866, 1.414, 7.672], [3.65, 10.361, 11.131], [2.371, 1.728, 14.578], [5.513, 8.206, 5.547], [7.547, 5.566, 13.294], [8.765, 9.824, 6.48], [5.03, 0.634, 8.489], [2.208, 0.648, 5.723], [3.744, 1.113, 14.041], [4.924, 2.119, 14.46], [5.66, 7.183, 9.189], [7.477, 10.075, 11.237], [8.543, 1.684, 9.952], [8.962, 6.721, 6.671], [5.061, 6.366, 13.762], [8.94, 5.704, 7.951], [10.147, 10.12, 5.635], [3.694, 5.523, 13.499], [7.987, 1.631, 8.466], [7.657, 6.452, 5.7], [0.04, 3.918, 9.108], [5.44, 9.821, 7.598], [5.764, 9.775, 5.99], [8.961, 4.293, 8.747], [6.777, 8.002, 12.532], [6.302, 8.974, 11.356], [0.973, 1.476, 8.96], [3.611, 1.467, 6.072], [2.461, 5.691, 5.559], [6.603, 6.832, 13.604], [8.666, 0.412, 7.67], [7.926, 2.947, 12.664], [1.766, 6.825, 7.806], [0.955, 10.402, 9.343], [6.324, 6.992, 7.744], [7.828, 4.424, 9.868], [3.539, 4.3, 10.641], [6.371, 1.542, 8.539], [6.106, 6.777, 6.139], [8.515, 1.437, 12.395], [8.414, 3.063, 7.817], [5.112, 5.533, 5.736], [2.226, 10.002, 10.346], [1.471, 6.856, 6.197], [6.373, 8.441, 9.844], [10.1, 10.217, 10.367], [4.819, 0.511, 5.395], [3.891, 4.578, 12.191], [8.879, 8.308, 7.076], [4.948, 3.776, 9.988], [3.632, 4.993, 7.782], [3.628, 3.132, 5.749], [2.433, 6.524, 13.407], [0.361, 2.317, 11.309], [8.764, 0.515, 11.034], [5.913, 6.008, 10.312], [1.202, 9.896, 6.142], [1.726, 8.403, 5.662], [6.352, 4.421, 10.521], [1.096, 9.805, 7.746], [4.09, 7.516, 8.825], [7.354, 10.024, 5.663], [6.651, 3.482, 11.837], [2.471, 3.175, 10.211], [0.964, 2.803, 9.842], [10.402, 6.494, 5.929], [4.098, 9.773, 22.081], [9.355, 9.768, 22.093], [5.245, 1.02, 22.515], [1.04, 9.749, 18.291], [3.958, 1.93, 17.177], [0.319, 2.768, 20.696], [4.578, 9.373, 17.09], [5.57, 6.272, 20.696], [5.241, 4.523, 22.51], [6.78, 8.195, 18.557], [4.094, 6.27, 22.08], [8.101, 2.768, 20.51], [6.737, 6.038, 17.904], [1.436, 1.02, 20.978], [7.741, 3.148, 14.262], [8.861, 8.248, 16.095], [3.333, 4.514, 14.773], [10.485, 4.774, 17.384], [0.322, 9.77, 20.698], [8.096, 6.272, 20.509], [1.584, 1.089, 18.869], [1.602, 4.613, 18.874], [3.854, 4.42, 17.649], [1.431, 8.019, 20.974], [5.046, 3.214, 16.198], [2.623, 2.783, 18.299], [10.429, 8.231, 14.916], [2.805, 1.025, 22.453], [1.547, 3.43, 14.817], [10.498, 8.014, 22.508], [2.928, 6.17, 18.342], [5.24, 8.02, 22.511], [6.71, 4.383, 18.851], [9.778, 8.902, 17.831], [8.059, 1.02, 22.471], [8.263, 5.141, 15.126], [4.095, 2.77, 22.083], [3.059, 7.964, 15.643], [2.844, 6.267, 20.491], [1.234, 3.233, 16.771], [1.432, 4.518, 20.976], [2.85, 9.781, 20.493], [8.949, 3.542, 16.414], [5.576, 9.773, 20.701], [8.135, 2.728, 18.393], [6.459, 5.003, 16.175], [2.801, 4.521, 22.449], [9.353, 2.766, 22.092], [0.316, 6.267, 20.692], [9.445, 4.204, 18.848], [8.056, 8.021, 22.466], [6.686, 4.521, 20.992], [10.498, 4.517, 22.51], [1.479, 6.239, 16.911], [2.848, 2.768, 20.492], [9.322, 1.105, 18.193], [2.802, 8.022, 22.443], [6.826, 1.082, 18.931], [8.009, 10.121, 18.34], [6.796, 2.366, 16.671], [9.35, 6.266, 22.092], [2.162, 10.007, 16.654], [8.055, 4.519, 22.466], [8.105, 9.778, 20.51], [1.353, 6.919, 15.01], [10.502, 1.017, 22.513], [1.838, 8.028, 18.836], [6.69, 1.021, 20.995], [4.813, 6.872, 17.92], [5.575, 2.77, 20.702], [6.685, 8.021, 20.993], [10.479, 5.243, 15.087], [1.236, 4.185, 12.748], [8.699, 6.283, 16.966], [4.703, 9.216, 11.653], [0.097, 3.225, 12.543], [7.923, 2.603, 15.691], [3.911, 10.145, 14.806], [10.47, 2.451, 13.845], [5.327, 8.332, 17.917], [7.771, 9.796, 16.38], [3.446, 9.374, 16.073], [9.239, 3.906, 12.238]]}, "run_times": ["melt and quench of 2 cells with the learned potential PET-MAD, 64 runs (155 atoms): 3,953 to 5,178 s each on 4 vCPUs (AMD EPYC).", "r²SCAN relaxation, 128 runs (155 atoms): 99 to 904 s each on 16 vCPUs (AMD EPYC, Intel Xeon).", "HSE06 single point, 3 runs (155 atoms): 358 to 512 s each on 16 vCPUs (AMD EPYC)."]}